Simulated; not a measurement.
{"formula": "NaICl3", "space_group": "C2/m", "property": "relaxed structure and formation energy", "method": {"name": "r²SCAN+rVV10", "program": "dft"}, "notes": ["A learned potential took the relaxation's first steps, and DFT finished it. No distortion of lower symmetry was looked for, except any that an order of spins or orbitals brings, so the crystal may be unstable against one.", "The values with spin–orbit coupling rest on a further run, with no atom moved. All the others leave it out.", "The hull is built from a list of measured and predicted phases of these elements, in the same method. Most of those were relaxed by a learned potential and then loosely by DFT, which in a few left the potential's cell as it was.", "A label such as Cl1 counts that element's sites, in the structure's order.", "The formation energy is relative to bcc Na, solid I₂ and Cl₂ molecules.", "Our list of phases has no other structure of this formula, so none was compared.", "The gap of a halide in r²SCAN+rVV10 is typically 25 to 35% too narrow, by our tests."], "caution": "Some of these results are doubtful; see the notes after them.", "structure": {"cell": {"a": 7.427, "b": 8.273, "c": 8.562, "beta": 92.32}, "sites": [["Na", "4g", 0, 0.2334, 0], ["I", "4i", 0.4087, 0, 0.654], ["Cl", "4i", 0.2613, 0, 0.9681], ["Cl", "8j", 0.0948, 0.1989, 0.3228]], "relaxed_in": "r²SCAN+rVV10", "before_relaxation": {"source": "a calculated one from the Alexandria database", "space_group": "P-1", "cell": {"a": 5.541, "b": 7.356, "c": 9.087, "alpha": 110.57, "beta": 91.73, "gamma": 104.96}, "sites": [["Na", "2i", 0.1928, 0.2543, 0.4344], ["I", "2i", 0.103, 0.5613, 0.1773], ["Cl", "2i", 0.1109, 0.1576, 0.7251], ["Cl", "2i", 0.2922, 0.6833, 0.5073], ["Cl", "2i", 0.3106, 0.2869, 0.1237]]}}, "values": {"formation_energy_eV_per_atom": -1.015, "energy_above_hull_meV_per_atom": 36, "cohesive_energy_eV_per_atom": 2.32, "band_gap_eV": 1.38, "gap_is_direct": false, "least_direct_gap_eV": 1.45, "density_g_per_cm3": 3.24, "volume_Å3_per_atom": 26.29, "magnetic_order": "none", "formation_energy_with_spin_orbit_eV_per_atom": -1.018, "band_gap_with_spin_orbit_eV": 1.35, "least_direct_gap_with_spin_orbit_eV": 1.43, "dimensions_of_bonding": 3, "is_polar": false, "nearest_neighbours_Å": {"I–Cl": 2.5, "Na–Cl": 2.76}, "neighbours": {"Na": "6 Cl (2 at 2.76 and 4 at 2.84 Å) [NaCl₆ octahedron, angles 78 to 108°]", "I": "3 Cl (2 at 2.50 and 1 at 2.94 Å, the nearest two 171° apart) and 1 I at 3.01 Å", "Cl1": "4 Na (2 at 2.76 and 2 at 2.84 Å) and 1 I at 2.94 Å", "Cl2": "1 I at 2.50 Å and 1 Na at 2.84 Å"}, "shortest_distances_of_other_pairs_Å": {"Na–Na": 3.72}, "lowest_mixture_of_other_formulas": [{"formula": "ICl3", "space_group": "P-1", "share_of_atoms": 0.4, "formation_energy_eV_per_atom": -0.355, "structure_is_from": "the Materials Project"}, {"formula": "NaCl", "space_group": "Fm-3m", "share_of_atoms": 0.4, "formation_energy_eV_per_atom": -2.147, "structure_is_from": "the Materials Project"}, {"formula": "ICl", "space_group": "P2_1/c", "share_of_atoms": 0.2, "formation_energy_eV_per_atom": -0.251, "structure_is_from": "the Materials Project"}], "energy_above_that_mixture_meV_per_atom": 36}, "notes_on_the_results": {"notes": ["The crystal's relaxation moved far from the starting structure.", "The crystal's relaxation began in space group P-1 with 10 atoms in the primitive cell, and ended within 0.03 Å of the higher symmetry of space group C2/m.", "Through its 6 Cl, Na shares edges with 4 Na and 2 I, and corners with 4 Na (Na–Cl–Na 167°) and 2 I. Through its 3 Cl, I shares edges with 2 Na, and corners with 2 Na.", "No moments survive from a start with parallel spins.", "The band gap is indirect, from a point near k = (0.61, 0, −0.24) to Γ. The least direct gap lies at a point near k = (0.72, 0, 0.39). Here k is in the reciprocal axes of the conventional cell."], "on_the_method": {"known_error": "On compounds with a large volume per atom in our tests, it missed measured formation enthalpies by 0.06 eV per atom and volumes by 1.7% on average. Its competing phases and elements may have used any of our builds. Put on one zero, their energies agreed within 0.13 meV per atom in nine of ten, but about one magnetic run in fifty ended in another state."}}, "run_times": {"relaxation_and_ground_state": ["The learned potential PET-MAD, first guess at the structure, which DFT may not use (10 atoms): 8 s on 4 vCPUs (AMD EPYC).", "r²SCAN+rVV10 single point (10 atoms, 36 k-points, spin-polarised): 4 s on 16 vCPUs (Intel Xeon).", "r²SCAN+rVV10 single point (10 atoms, 24 k-points): 6 s on 4 vCPUs (Intel Xeon).", "r²SCAN+rVV10 relaxation, 3 runs (10 atoms): from 11 s (36 k-points, 7 steps) to 22 s (36 k-points, 16 steps) on 16 vCPUs (Intel Xeon), summing to 50 s.", "r²SCAN+rVV10 single point with band energies, 2 runs (10 atoms, 36 k-points): 6 s (bands at 91 k-points) and 7 s (bands at 143 k-points) on 16 vCPUs (Intel Xeon).", "r²SCAN+rVV10 single point with band energies (10 atoms, 36 k-points, bands at 15 k-points): 10 s on 4 vCPUs (Intel Xeon).", "r²SCAN+rVV10+SOC single point with band energies (10 atoms, 24 k-points, bands at 15 k-points): 8 s on 16 vCPUs (Intel Xeon).", "Together these used 22 vCPU-minutes."]}}